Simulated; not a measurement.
{"formula": "C24H8", "space_group": "Cmc2_1", "property": "Bader charges", "method": {"name": "r²SCAN+rVV10, with Bader's analysis of an all-electron density by linearised augmented plane waves (LAPW), on the structure that was relaxed by PAW", "program": "dft", "known_error": "We give no figure for the error by LAPW, which is used since the crystal has a C–C bond under 1.3 Å. How the electrons of a short C–C bond, triple or double, are divided between its two carbons is sensitive to the method and the basis, so those carbons' own charges are less sure than an element's mean."}, "notes": ["Sites are numbered by element in the order of the structure's list, and are given only where an element's atoms differ by 0.05 e or more.", "A Bader charge is not an oxidation state: in a salt it's usually smaller, and in an alloy it also counts how the atoms share the space.", "Our own script averages the atoms' charges, and gives any maximum of the density on a bond between two like atoms of a non-metal or metalloid to those atoms."], "caution": "The crystal's structure or ground state is in some doubt; see the notes after the results.", "values": {"mean_charges_e": {"C": -0.03, "H": 0.08}, "charges_of_unlike_sites_e": {"C1": 0.11, "C2": 0.12, "C3": -0.12, "C4": -0.11, "C5": -0.07, "C6": -0.07, "C7": -0.09, "C8": -0.1, "C9": -0.11, "C10": -0.12, "C11": 0.12, "C12": 0.11}, "mean_basin_volumes_Å3": {"C": 13.8, "H": 6.5}}, "structure": {"cell": {"a": 20.834, "b": 8.041, "c": 9.441}, "sites": [["C", "8b", 0.0327, 0.1206, 0], ["C", "8b", 0.0327, 0.3557, 0.4885], ["C", "8b", 0.0712, 0.1202, 0.1201], ["C", "8b", 0.071, 0.462, 0.4091], ["C", "8b", 0.1081, 0.118, 0.2212], ["C", "8b", 0.1077, 0.4494, 0.8413], ["C", "8b", 0.1492, 0.1123, 0.3299], ["C", "8b", 0.149, 0.3512, 0.7721], ["C", "8b", 0.1884, 0.2621, 0.7127], ["C", "8b", 0.188, 0.1043, 0.427], ["C", "8b", 0.2364, 0.1606, 0.6581], ["C", "8b", 0.2361, 0.0876, 0.5279], ["H", "8b", 0.0572, 0.1193, 0.8984], ["H", "8b", 0.0575, 0.266, 0.5551], ["H", "8b", 0.2225, 0.3619, 0.2263], ["H", "8b", 0.2229, 0.4895, -0.0003]], "relaxed_in": "r²SCAN+rVV10", "starting_structure": "a measured one from the Crystallography Open Database"}, "ground_state": {"method": "r²SCAN+rVV10", "program": "dft", "energy_above_hull_meV_per_atom": 692, "magnetic_order": "none"}, "notes_on_the_results": {"notes": ["The basins leave out 3% of the cell, where the density is under 0.001 electrons per bohr³.", "The remaining notes are on the crystal's structure and ground state.", "Another structure of this formula, one from the Materials Project in space group P2_1/m, whose strongest bonds, judged by their lengths, form chains, lies 563 meV per atom below the crystal.", "In our tests on crystals of molecules, so narrow a gap in r²SCAN+rVV10 was typically 25 to 40% narrower than HSE06's, which may itself be too narrow."]}, "run_times": {"this_property": ["r²SCAN+rVV10 all-electron LAPW single point with Bader charges (64 atoms, 48 k-points): 8.4 min on 16 vCPUs (Intel Xeon)."]}}